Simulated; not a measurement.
{"formula": "LaYPd5Ge2", "space_group": "P4/mmm", "property": "orbital make-up of the electronic states", "method": {"name": "r²SCAN, with Löwdin's projections of the states", "program": "our DFT code", "known_error": "In our tests on 61 crystals, our DFT code and VASP agreed within 0.05 eV on a centre and 1 point on a share nine times in ten, but another choice of orbitals often changes a share by 10 to 60% of itself, and typically moves a centre by 0.1 eV, or by 0.3 for an early metal's d and 0.7 for a metal's p."}, "notes": ["Our DFT code projects the states on free atoms' orbitals, made orthogonal by Löwdin's method, and our own script averages over energy, so counts and shares are approximate.", "A shell's centre is the mean energy of the middle 80% of its filled states, over all its element's atoms, and its marks are the means around their 10% and 90% points. Its count includes its share of the bonds, so a formally empty shell has one too.", "Energies are from the Fermi level, and states are counted down to −12 eV, or −17 for La 5d, Y 4d, Ge 4s and Ge 4p. A shell may have gaps between its marks, so its centre is a mean and needn't be a level. Weight in a distant band can pull a mark far out, and the centre too.", "Densities of states are of both spins, and are converged to about 5%, except beside narrow peaks and in dips. Those at the Fermi level are averaged over about 0.1 eV, so beside a steep edge they take in its tail.", "The rest of the states lies in shells that aren't named, such as most elements' outer s, or in no orbital, as between the atoms. Most metals' empty p shells aren't projected on, so their neighbours' counts and shares take in part of that weight.", "The d shells of La and Y are wide enough to take in part of the neighbours' states, so their weight in the filled states and at the Fermi level can be too high.", "The f shell of La is empty in the free atom, so its count is mixed in from other states, and its weight in the filled states and at the Fermi level depends much on the projection."], "values": {"filled_shells": {"La 5d": {"electrons_per_atom": 2.1, "centre_eV": -3.09, "lower_mark_eV": -4.9, "upper_mark_eV": -0.7}, "La 4f": {"electrons_per_atom": 0.2, "centre_eV": -2.81, "lower_mark_eV": -4.2, "upper_mark_eV": -0.7}, "Y 4d": {"electrons_per_atom": 1.8, "centre_eV": -2.67, "lower_mark_eV": -7.6, "upper_mark_eV": -0.2}, "Pd 4d": {"electrons_per_atom": 9.3, "centre_eV": -3.3, "lower_mark_eV": -4.7, "upper_mark_eV": -1.9}, "Ge 4s": {"electrons_per_atom": 1.3, "centre_eV": -9.56, "lower_mark_eV": -11.1, "upper_mark_eV": -4.5}, "Ge 4p": {"electrons_per_atom": 3.0, "centre_eV": -3.57, "lower_mark_eV": -6.3, "upper_mark_eV": -0.6}}, "states_at_the_fermi_level_per_eV_per_atom": 0.37, "mean_states_per_eV_per_atom_in_ranges_from_the_fermi_level": {"−1.5 to 0 eV": 0.43, "−0.3 to 0 eV": 0.46, "0 to 0.3 eV": 0.3, "0 to 1.5 eV": 0.35}, "shares_at_the_fermi_level_percent": {"Pd 4d": 29, "Ge 4p": 25, "Y 4d": 21, "La 5d": 7, "Ge 4s": 1, "La 4f": 1, "the rest": 16}, "states_at_the_fermi_level_per_eV_per_atom_of_its_element": {"La 5d": 0.23, "La 4f": 0.034, "Y 4d": 0.7, "Pd 4d": 0.19, "Ge 4s": 0.022, "Ge 4p": 0.41}}, "structure": {"cell": {"a": 4.261, "c": 9.132}, "sites": [["La", "1a", 0, 0, 0], ["Y", "1b", 0, 0, 0.5], ["Pd", "1c", 0.5, 0.5, 0], ["Pd", "4i", 0, 0.5, 0.2307], ["Ge", "2h", 0.5, 0.5, 0.3677]], "relaxed_in": "r²SCAN", "starting_structure": "a calculated one from the Alexandria database"}, "ground_state": {"method": "r²SCAN", "program": "our DFT code", "energy_above_hull_meV_per_atom": 62, "magnetic_order": "none"}, "notes_on_the_results": {"notes": ["Within 1.5 eV of the Fermi level the density of states, per eV and atom and averaged over about 0.1 eV, is highest (0.69) at the upper end of that range. Within 1.5 eV of the Fermi level it is lowest (0.18) at +0.80 eV."]}, "run_times": {"this_property": ["Our DFT code, r²SCAN single point with density of states (9 atoms, 256 k-points, 2,048-point k-mesh for the density of states): 18 s on 16 vCPUs (AMD EPYC)."]}}